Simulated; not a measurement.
{"formula": "Sr2PdPt3In4", "space_group": "P-4m2", "property": "optical response and colour of a metal", "method": {"name": "r²SCAN", "program": "dft", "known_error": "In our tests on 21 metals, its reflectance near 633 nm missed the measured one by 4 percentage points in the median, but by 19 to 28 in copper, TiN and AuAl₂, and in an earlier test by 38 in VN."}, "notes": ["The spectrum is that of independent particles, without local fields or spin–orbit coupling. The free electrons' damping isn't calculated, but taken as 0.1 eV. The transitions between bands are smeared by 0.1 eV, and their lifetimes, which would smooth peaks and dips, are left out.", "A reflectance is a flat surface's at normal incidence, and the colour is that of its mirror reflection in daylight. They and ε are means over polarisations. The film is free-standing and has that mean ε, and the sunlight is AM1.5G. The sphere is far smaller than the wavelength, and a value for a range is a mean over photon energy.", "The lowest plasmon is taken as the first energy at which ε₁ rises through zero with an ε₂ under 2, or under 5 if that zero is sharp. The strongest peak of energy loss can lie far higher. Over 8 eV ε₁ often grazes zero, so the plasmon can be many eV wide, and another zero could have counted. Its energy hasn't been tested against measurement."], "structure": {"cell": {"a": 4.711, "c": 10.559}, "sites": [["Sr", "2g", 0, 0.5, 0.2378], ["Pd", "1a", 0, 0, 0], ["Pt", "1b", 0.5, 0.5, 0], ["Pt", "2g", 0, 0.5, 0.6296], ["In", "1c", 0.5, 0.5, 0.5], ["In", "1d", 0, 0, 0.5], ["In", "2g", 0, 0.5, 0.8799]], "relaxed_in": "r²SCAN", "starting_structure": "a calculated one from the Alexandria database"}, "values": {"unscreened_plasma_energy_of_free_electrons_eV": 4.52, "least_unscreened_plasma_energy_over_polarisations_eV": 3.36, "polarisation_of_plasmon_and_onset": "across c", "lowest_plasmon_eV": 10.63, "interband_onset_eV": null, "reflectance_percent": {"450 nm": 49, "550 nm": 64, "633 nm": 64, "650 nm": 65}, "permittivity_at_633_nm": {"ε1": -9.3, "ε2": 13}, "interband_ε2": {"0.5 eV": 88, "0.75 eV": 53, "1 eV": 38, "1.25 eV": 23, "1.5 eV": 17, "2 eV": 12, "3 eV": 7.0, "5 eV": 5.5}, "plasmonic_quality_−ε1/ε2_at_633_nm": 0.72, "colour_CIELAB": {"L*": 84, "a*": -4, "b*": 12, "C*": 13}, "sunlight_absorbed_by_an_opaque_piece_percent": 33, "daylight_through_a_10_nm_film_percent": 37, "width_of_hyperbolic_range_eV": 0.0, "absorption_of_a_small_sphere_in_water_um2_per_um3": {"400 to 700 nm": 29, "700 to 1350 nm": 5.1}, "mean_interband_ε2_from_800_to_2500_nm": 40}, "ground_state": {"method": "r²SCAN", "program": "dft", "energy_above_hull_meV_per_atom": 7, "magnetic_order": "none"}, "notes_on_the_results": {"notes": ["The free electrons' plasma energy is 4.52 eV (5.0 across c and 3.4 along c). The plasmon is given for light polarised across c, where the crystal conducts best. That polarisation's ε₁ first rises through zero at 4.45 eV, but with an ε₂ of 4.3 that is too damped to count as a plasmon. With such a loss a zero counts only if its width is under a fifth of its energy, and this one's width is more than that energy. The lowest zero that is sharp, or has little loss, is the plasmon at 10.63 eV.", "Up to 8 eV, the mean ε₂ of the transitions between bands has a local peak of 5.5 at 5.1 eV. For light polarised across c, the ε₂ of the transitions between bands is already over 1 at 0.3 eV, the lowest energy that is looked at, so no onset is given. A clear window, in which it stays under 1 just above the plasmon, is looked for only where the plasmon lies under 5 eV.", "At 633 nm, by axis, ε is −7.1 + 13i across c and −14 + 13i along c. Depending on the polarisation, it reflects 60% across c and 73% along c, a contrast of 12 points by the unrounded values.", "Between 0.5 and 5 eV, a small sphere of it in water absorbs with its most prominent peak at 3.91 eV, where its cross-section for each volume is 74 μm² per μm³ and ε is −1.7 + 4.5i for the polarisation that absorbs most. The sphere's plasmon needs ε₁ near −3.5 and a small ε₂.", "From 3.99 eV to 4.45 eV, ε₁ is negative for one polarisation and positive for another, and that is the widest of several such stretches. But to count as hyperbolic it has to be larger in size than ε₂ in both, and no such range is 0.05 eV wide. Within that stretch it comes nearest at 4.16 eV, where ε is −0.76 + 4.1i across c and 0.85 + 4.6i along c."]}, "run_times": {"this_property": ["r²SCAN single point with independent-particle optics (10 atoms, 256 k-points, 128-point k-mesh for the optics, 172 bands, k·p interpolation between the k-points): 3.2 min on 4 vCPUs (Intel Xeon)."]}}